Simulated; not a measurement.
{"formula": "Ca3Pt4Zn4", "space_group": "Immm", "property": "optical response and colour of a metal", "method": {"name": "r²SCAN", "program": "dft", "known_error": "In our tests on 21 metals, its reflectance near 633 nm missed the measured one by 4 percentage points in the median, but by 19 to 28 in copper, TiN and AuAl₂, and in an earlier test by 38 in VN."}, "notes": ["The spectrum is that of independent particles, without local fields or spin–orbit coupling. The free electrons' damping isn't calculated, but taken as 0.1 eV. The transitions between bands are smeared by 0.1 eV, and their lifetimes, which would smooth peaks and dips, are left out.", "A reflectance is a flat surface's at normal incidence, and the colour is that of its mirror reflection in daylight. They and ε are means over polarisations. The film is free-standing and has that mean ε, and the sunlight is AM1.5G. The sphere is far smaller than the wavelength, and a value for a range is a mean over photon energy. The dip is the lowest clear local minimum from 390 to 750 nm, and its place is only rough.", "The lowest plasmon is taken as the first energy at which ε₁ rises through zero with an ε₂ under 2, or under 5 if that zero is sharp. The strongest peak of energy loss can lie far higher."], "values": {"unscreened_plasma_energy_of_free_electrons_eV": 4.25, "least_unscreened_plasma_energy_over_polarisations_eV": 3.76, "polarisation_of_plasmon_and_onset": "along b", "lowest_plasmon_eV": 6.78, "interband_onset_eV": null, "reflectance_percent": {"450 nm": 55, "550 nm": 53, "633 nm": 59, "650 nm": 60}, "permittivity_at_633_nm": {"ε1": -5.7, "ε2": 17}, "dip_in_reflectance": {"wavelength_nm": 510, "reflectance_percent": 51}, "interband_ε2": {"0.5 eV": 50, "0.75 eV": 37, "1 eV": 27, "1.25 eV": 27, "1.5 eV": 27, "2 eV": 16, "3 eV": 12, "5 eV": 4.6}, "plasmonic_quality_−ε1/ε2_at_633_nm": 0.35, "colour_CIELAB": {"L*": 78, "a*": 5, "b*": 0, "C*": 5}, "sunlight_absorbed_by_an_opaque_piece_percent": 40, "daylight_through_a_10_nm_film_percent": 29, "width_of_hyperbolic_range_eV": 0.0, "absorption_of_a_small_sphere_in_water_um2_per_um3": {"400 to 700 nm": 18, "700 to 1350 nm": 5.2}, "mean_interband_ε2_from_800_to_2500_nm": 32}, "structure": {"cell": {"a": 4.194, "b": 7.153, "c": 13.917}, "sites": [["Ca", "2a", 0, 0, 0], ["Ca", "4j", 0.5, 0, 0.3764], ["Pt", "4h", 0, 0.1892, 0.5], ["Pt", "4i", 0, 0, 0.2212], ["Zn", "8l", 0, 0.3083, 0.3271]], "relaxed_in": "r²SCAN", "starting_structure": "a calculated one from the Alexandria database"}, "ground_state": {"method": "r²SCAN", "program": "dft", "energy_above_hull_meV_per_atom": 35, "magnetic_order": "none"}, "notes_on_the_results": {"notes": ["The free electrons' plasma energy is 4.25 eV (3.9 along a, 4.9 along b and 3.8 along c). The plasmon is given for light polarised along b, where the crystal conducts best. With the transitions between bands, the lowest plasmon lies at 6.78 eV, where that polarisation's ε₁ rises through zero and ε₂, with the free electrons' part, is 2.1. With such a loss a zero counts only if its width is under a fifth of its energy, and this one's width is 1.13 eV. By axis, the lowest plasmons are: none under 8 eV (a zero at 0.98 eV is too damped) along a, 6.78 eV along b and none under 8 eV (a zero at 1.16 eV is too damped) along c.", "For light polarised along b, the ε₂ of the transitions between bands is already over 1 at 0.3 eV, the lowest energy that is looked at, so no onset is given. A clear window, in which it stays under 1 just above the plasmon, is looked for only where the plasmon lies under 5 eV.", "At 633 nm, depending on the polarisation, it reflects 63% along a, 60% along b and 54% along c, a contrast of 9 points.", "The absorption of a small sphere of it in water has no strong, clear peak between 0.5 and 5 eV, but rises to 113 μm² per μm³ by 5 eV. The sphere's plasmon needs ε₁ near −3.5 and a small ε₂.", "From 0.98 eV to 1.54 eV, ε₁ is negative for one polarisation and positive for another, and that is the widest of several such stretches. But to count as hyperbolic it has to be larger in size than ε₂ in both, and no such range is 0.05 eV wide. Within that stretch it comes nearest at 1.24 eV, where ε is 8.4 + 27i along a, −16 + 27i along b and −0.10 + 29i along c."]}, "run_times": {"this_property": ["r²SCAN single point with independent-particle optics (11 atoms, 288 k-points, 144-point k-mesh for the optics, 173 bands, k·p interpolation between the k-points): 2.2 min on 4 vCPUs (AMD EPYC)."]}}